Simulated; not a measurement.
{"material": "VRh₃ on Cd₂SeTe(001)", "family": "metallic compounds on III–V and II–VI semiconductors", "design": {"semiconductor": "Cd2SeTe", "face": "(001)", "contact": "VRh3"}, "name": "VRh₃ on Cd₂SeTe(001)", "semiconductor": "Cd2SeTe", "semiconductor_face": "(001)", "contact": "VRh3", "contact_structure": "relaxed from COD 1523066", "contact_space_group": "Pm-3m", "spin": "none, so any magnetic order is left out", "terminating_element": null, "segregated_element": null, "method": "Periodic cells of alternating semiconductor and contact, each with two interfaces and its own orientation of the contact, which takes the strain. The learned potential PET-MAD chose each cell's endings and arrangement. Our DFT code then relaxed all but the semiconductor's middle in r²SCAN (PAW, 480 eV). A barrier joins r²SCAN's Fermi level to the bulk's HSE06 band edges through the electrostatic potential in that middle, with spin–orbit coupling in the valence edge. It and the interface energy are means of the cell's two interfaces. The interface energy is against the bulk semiconductor and the strained contact, whose strain energy is the learned potential's, at the chemical potentials given, and against the pure element for any added atoms. A relaxation has settled once its forces are under 0.12 eV/Å and the next step promises under 0.03 eV, or once they are under 0.35 eV/Å and two steps have gained under 0.03 eV.", "check_against_measurements": {"summary": "This method failed its comparison with measurements on such contacts. Against 47 published barriers of cleanly laid contacts on III–V crystals, nearly all pure metals and two on an antimony-covered face, it was 0.30 eV off (root mean square), and 0.19 eV too low on average. The difference between two contacts on one crystal was 0.22 eV off, which is worse than the 0.17 eV of predicting none, though the difference between two semiconductors under one metal did beat that. These compounds, the ordered alloys and interface energies are unchecked. So these values are this method's, and aren't known to be a real contact's.", "properties": {}}, "notes": ["with one cell, the barrier is that of the arrangement found, and another search could give a different one", "every interface is clean and at 0 K; the search lets the outer 3 to 4 Å of each crystal mix, which for a reactive metal can take up most or all of the contact, as that may be only 11 Å thick", "the search is short and can miss the lowest arrangement, and the barriers have no image lowering or band bending", "the k-mesh is shifted to leave out the zone's centre, so states at a band's very edge aren't sampled; a negative barrier means that the Fermi level lies in the band, and its size is rough", "VASP supplied the band edges' small steps from the k-mesh to the true extrema, and the spin–orbit shift", "Cd₂SeTe is an ordered crystal, which stands for the alloy with equal parts", "a parent compound's calculated gap is 0.2 to 0.4 eV too narrow, so this crystal's is probably narrower than the real alloy's", "the comparison with measurements above has no II–VI crystal; in a separate one, electron barriers on ZnS, ZnTe and CdTe were nearly 0.4 eV too low"], "caution": "Some of these results are doubtful; see the notes after them.", "electron_barrier_eV": 0.25, "hole_barrier_eV": 0.84, "hse06_band_gap_eV": 1.1, "interface_energy_J_per_m2": 0.5, "values_are": "means over the cells", "cells_without_a_result": 0, "barrier_standard_error_eV": 0.14, "barrier_standard_error_is": "from the 0.14 eV by which such a contact's cells usually scatter", "chemical_potentials_against_the_elements_eV": {"Cd": -0.43, "Se": -0.87, "Te": -0.87, "V": -0.83, "Rh": -0.28}, "cells": [{"contact_face": "(100)", "contact_strains_percent": [6.7, 6.7], "area_angstrom2": 81.0, "formula": "Cd30Rh70Se16Te20V20", "electron_barrier_eV": 0.25, "hole_barrier_eV": 0.84, "interface_energy_J_per_m2": 0.5, "k_mesh": [4, 4, 1], "largest_force_eV_per_angstrom": 0.09, "relaxation_settled": true, "thickest_mixed_layer_angstrom": 0.0, "contact_atoms": 90, "contact_atoms_over_3.6_angstrom_from_the_semiconductors": 62, "structure_from_the_learned_potential": {"lattice_angstrom": [[9.0, 0.0, 0.0], [0.0, 9.002, 0.0], [3.804, 0.299, 42.824]], "species": ["Rh", "Rh", "Rh", "Rh", "Rh", "V", "V", "V", "V", "V", "Rh", "Rh", "Rh", "Rh", "Rh", "Rh", "Rh", "Rh", "Rh", "Rh", "Te", "Te", "Te", "Te", "Cd", "Cd", "Cd", "Se", "Se", "Se", "Se", "Cd", "Cd", "Cd", "Cd", "Te", "Te", "Te", "Te", "Cd", "Cd", "Cd", "Cd", "Se", "Se", "Se", "Se", "Cd", "Cd", "Cd", "Cd", "Te", "Te", "Te", "Te", "Cd", "Cd", "Cd", "Cd", "Se", "Se", "Se", "Se", "Cd", "Cd", "Cd", "Cd", "Te", "Te", "Te", "Te", "Cd", "Cd", "Cd", "Cd", "Se", "Se", "Se", "Se", "Cd", "Cd", "Cd", "Te", "Te", "Te", "Te", "Rh", "Rh", "Rh", "Rh", "Rh", "Rh", "Rh", "Rh", "Rh", "Rh", "V", "V", "V", "V", "V", "Rh", "Rh", "Rh", "Rh", "Rh", "Rh", "Rh", "Rh", "Rh", "Rh", "Rh", "Rh", "Rh", "Rh", "Rh", "V", "V", "V", "V", "V", "Rh", "Rh", "Rh", "Rh", "Rh", "Rh", "Rh", "Rh", "Rh", "Rh", "Rh", "Rh", "Rh", "Rh", "Rh", "V", "V", "V", "V", "V", "Rh", "Rh", "Rh", "Rh", "Rh", "Rh", "Rh", "Rh", "Rh", "Rh", "Rh", "Rh", "Rh", "Rh", "Rh"], "cartesian_positions_angstrom": [[7.42, 0.038, -15.366], [1.765, 1.766, -15.315], [5.32, 3.805, -15.34], [3.514, 7.155, -15.331], [9.02, 5.572, -15.328], [4.356, 1.029, -15.22], [2.817, 4.663, -15.209], [8.177, 2.579, -15.238], [6.35, 6.256, -15.235], [0.866, 8.155, -15.164], [5.42, 8.178, -13.814], [6.27, 1.848, -13.778], [8.07, 7.263, -13.573], [9.011, 0.95, -13.522], [3.569, 2.782, -13.594], [0.919, 3.675, -13.652], [2.715, 0.046, -13.544], [7.226, 4.502, -13.624], [4.551, 5.477, -13.514], [1.815, 6.368, -13.509], [8.968, 5.46, -11.89], [3.797, 7.348, -11.851], [5.45, 3.513, -11.898], [1.767, 1.898, -11.832], [7.101, 0.095, -11.664], [4.322, 8.807, -9.18], [0.079, 4.552, -9.021], [6.81, 0.022, -8.865], [2.536, 4.473, -8.65], [6.61, 4.521, -8.66], [1.915, -0.027, -8.585], [6.76, 6.73, -7.171], [6.747, 2.296, -7.181], [2.254, 6.702, -7.164], [2.257, 2.239, -7.173], [0.0, 6.751, -5.478], [0.0, 2.25, -5.478], [4.5, 6.751, -5.478], [4.5, 2.25, -5.478], [0.0, 0.0, -3.786], [0.0, 4.501, -3.786], [4.5, 0.0, -3.786], [4.5, 4.501, -3.786], [6.75, 9.002, -2.317], [6.75, 4.501, -2.317], [2.25, 0.0, -2.317], [2.25, 4.501, -2.317], [6.75, 6.751, -0.846], [6.75, 2.25, -0.846], [2.25, 6.751, -0.846], [2.25, 2.25, -0.846], [0.0, 6.751, 0.846], [0.0, 2.25, 0.846], [4.5, 6.751, 0.846], [4.5, 2.25, 0.846], [0.0, 0.0, 2.538], [0.0, 4.501, 2.538], [4.5, 0.0, 2.538], [4.5, 4.501, 2.538], [6.75, 9.002, 4.008], [6.75, 4.501, 4.008], [2.25, 0.0, 4.008], [2.25, 4.501, 4.008], [6.75, 6.751, 5.478], [6.75, 2.25, 5.478], [2.25, 6.751, 5.478], [2.25, 2.25, 5.478], [0.017, 6.77, 7.179], [0.001, 2.228, 7.176], [4.484, 6.769, 7.18], [4.501, 2.208, 7.17], [4.576, -0.006, 8.902], [9.006, 0.0, 8.898], [4.52, 4.481, 8.824], [8.978, 4.502, 8.849], [2.247, 4.131, 10.252], [6.788, 8.897, 10.38], [6.738, 4.799, 10.323], [2.276, 0.028, 10.567], [6.656, 2.361, 10.786], [2.43, 6.534, 10.861], [2.143, 0.342, 13.344], [0.21, 3.974, 13.531], [3.768, 5.875, 13.58], [7.479, 7.462, 13.534], [5.438, 2.068, 13.544], [5.654, 6.631, 15.276], [1.978, 4.907, 15.294], [6.516, 0.362, 15.205], [4.678, 3.924, 15.218], [7.412, 3.052, 15.214], [8.305, 5.73, 15.4], [1.134, 2.153, 15.225], [0.213, 8.449, 15.212], [2.966, 7.578, 15.43], [3.803, 1.236, 15.488], [2.841, 3.168, 16.904], [1.115, 6.815, 16.902], [4.894, 8.39, 16.912], [8.353, 1.248, 16.835], [6.372, 4.741, 16.912], [5.71, 2.228, 17.029], [7.407, 7.677, 17.001], [3.884, 5.636, 17.02], [0.245, 3.809, 17.021], [1.826, 0.364, 17.021], [4.752, 4.003, 18.899], [1.098, 2.147, 18.884], [6.515, 0.322, 18.836], [2.92, 7.552, 18.642], [8.333, 5.747, 18.609], [3.812, 1.228, 18.602], [0.212, 8.45, 18.881], [5.62, 6.676, 18.75], [2.045, 4.825, 18.772], [7.4, 3.045, 18.854], [2.979, 2.845, 20.472], [8.286, 1.306, 20.47], [4.605, 8.495, 20.473], [1.09, 6.565, 20.474], [6.724, 4.951, 20.485], [5.47, 2.034, 20.51], [2.188, 0.327, 20.502], [7.437, 7.394, 20.52], [3.742, 5.926, 20.518], [0.181, 4.113, 20.507], [4.726, 3.986, 22.108], [1.109, 2.144, 22.132], [6.538, 0.342, 22.187], [2.913, 7.576, 22.4], [8.319, 5.727, 22.441], [3.783, 1.238, 22.443], [0.225, 8.472, 22.134], [5.622, 6.664, 22.289], [2.009, 4.862, 22.253], [7.422, 3.036, 22.162], [2.864, 3.199, 24.028], [8.327, 1.229, 24.035], [4.903, 8.397, 24.004], [1.115, 6.811, 24.061], [6.316, 4.746, 23.999], [5.707, 2.241, 23.966], [1.793, 0.375, 24.034], [7.46, 7.706, 24.002], [3.851, 5.614, 23.988], [0.283, 3.778, 24.002], [4.71, 3.95, 25.829], [1.089, 2.159, 25.896], [6.516, 0.38, 25.749], [2.965, 7.567, 25.608], [8.283, 5.727, 25.578], [3.817, 1.274, 25.555], [0.188, 8.48, 25.913], [5.629, 6.643, 25.67], [2.001, 4.885, 25.751], [7.404, 3.043, 25.782]]}, "structure_relaxed_in_r2scan": {"lattice_angstrom": [[9.0, 0.0, 0.0], [0.0, 9.002, 0.0], [3.813, 0.293, 42.9]], "species": ["Rh", "Rh", "Rh", "Rh", "Rh", "V", "V", "V", "V", "V", "Rh", "Rh", "Rh", "Rh", "Rh", "Rh", "Rh", "Rh", "Rh", "Rh", "Te", "Te", "Te", "Te", "Cd", "Cd", "Cd", "Se", "Se", "Se", "Se", "Cd", "Cd", "Cd", "Cd", "Te", "Te", "Te", "Te", "Cd", "Cd", "Cd", "Cd", "Se", "Se", "Se", "Se", "Cd", "Cd", "Cd", "Cd", "Te", "Te", "Te", "Te", "Cd", "Cd", "Cd", "Cd", "Se", "Se", "Se", "Se", "Cd", "Cd", "Cd", "Cd", "Te", "Te", "Te", "Te", "Cd", "Cd", "Cd", "Cd", "Se", "Se", "Se", "Se", "Cd", "Cd", "Cd", "Te", "Te", "Te", "Te", "Rh", "Rh", "Rh", "Rh", "Rh", "Rh", "Rh", "Rh", "Rh", "Rh", "V", "V", "V", "V", "V", "Rh", "Rh", "Rh", "Rh", "Rh", "Rh", "Rh", "Rh", "Rh", "Rh", "Rh", "Rh", "Rh", "Rh", "Rh", "V", "V", "V", "V", "V", "Rh", "Rh", "Rh", "Rh", "Rh", "Rh", "Rh", "Rh", "Rh", "Rh", "Rh", "Rh", "Rh", "Rh", "Rh", "V", "V", "V", "V", "V", "Rh", "Rh", "Rh", "Rh", "Rh", "Rh", "Rh", "Rh", "Rh", "Rh", "Rh", "Rh", "Rh", "Rh", "Rh"], "cartesian_positions_angstrom": [[7.354, 0.047, -15.352], [1.733, 1.812, -15.342], [5.332, 3.753, -15.351], [3.599, 7.159, -15.339], [9.059, 5.54, -15.325], [4.46, 1.012, -15.223], [2.762, 4.638, -15.217], [8.179, 2.645, -15.223], [6.271, 6.34, -15.221], [0.828, 8.179, -15.189], [5.418, 8.186, -13.711], [6.288, 1.863, -13.718], [8.082, 7.265, -13.608], [9.012, 0.956, -13.564], [3.579, 2.759, -13.632], [0.918, 3.667, -13.624], [2.717, 0.053, -13.632], [7.222, 4.53, -13.664], [4.534, 5.465, -13.546], [1.814, 6.384, -13.555], [8.965, 5.491, -11.923], [3.726, 7.331, -11.886], [5.437, 3.55, -11.924], [1.782, 1.867, -11.875], [7.149, 0.092, -11.658], [4.313, 8.801, -9.249], [0.078, 4.568, -9.069], [6.804, 0.015, -8.864], [2.538, 4.473, -8.658], [6.609, 4.516, -8.646], [1.917, -0.03, -8.574], [6.757, 6.731, -7.182], [6.744, 2.287, -7.191], [2.254, 6.694, -7.172], [2.257, 2.244, -7.183], [0.0, 6.751, -5.478], [0.0, 2.25, -5.478], [4.5, 6.751, -5.478], [4.5, 2.25, -5.478], [0.0, 0.0, -3.786], [0.0, 4.501, -3.786], [4.5, 0.0, -3.786], [4.5, 4.501, -3.786], [6.75, 9.002, -2.317], [6.75, 4.501, -2.317], [2.25, 0.0, -2.317], [2.25, 4.501, -2.317], [6.75, 6.751, -0.846], [6.75, 2.25, -0.846], [2.25, 6.751, -0.846], [2.25, 2.25, -0.846], [0.0, 6.751, 0.846], [0.0, 2.25, 0.846], [4.5, 6.751, 0.846], [4.5, 2.25, 0.846], [0.0, 0.0, 2.538], [0.0, 4.501, 2.538], [4.5, 0.0, 2.538], [4.5, 4.501, 2.538], [6.75, 9.002, 4.008], [6.75, 4.501, 4.008], [2.25, 0.0, 4.008], [2.25, 4.501, 4.008], [6.75, 6.751, 5.478], [6.75, 2.25, 5.478], [2.25, 6.751, 5.478], [2.25, 2.25, 5.478], [0.015, 6.761, 7.166], [0.0, 2.226, 7.167], [4.483, 6.778, 7.17], [4.498, 2.233, 7.159], [4.543, 0.013, 8.89], [8.981, -0.009, 8.89], [4.521, 4.502, 8.832], [8.968, 4.499, 8.851], [2.245, 4.147, 10.242], [6.757, 8.884, 10.344], [6.738, 4.795, 10.327], [2.245, 0.037, 10.543], [6.651, 2.348, 10.798], [2.423, 6.541, 10.912], [2.084, 0.353, 13.312], [0.232, 3.938, 13.536], [3.781, 5.862, 13.584], [7.482, 7.528, 13.56], [5.534, 2.097, 13.586], [5.65, 6.663, 15.28], [1.996, 4.879, 15.304], [6.529, 0.359, 15.297], [4.689, 3.949, 15.229], [7.427, 3.049, 15.248], [8.319, 5.736, 15.312], [1.123, 2.153, 15.242], [0.227, 8.455, 15.249], [2.923, 7.571, 15.36], [3.806, 1.23, 15.355], [2.879, 3.046, 16.87], [1.073, 6.751, 16.893], [4.751, 8.39, 16.885], [8.401, 1.24, 16.86], [6.438, 4.795, 16.884], [5.629, 2.236, 16.995], [7.48, 7.603, 17.006], [3.872, 5.713, 17.0], [0.232, 3.861, 17.0], [1.902, 0.396, 17.015], [4.75, 3.994, 18.841], [1.132, 2.171, 18.856], [6.495, 0.326, 18.762], [2.916, 7.554, 18.721], [8.334, 5.751, 18.71], [3.849, 1.235, 18.693], [0.249, 8.444, 18.887], [5.616, 6.672, 18.755], [2.038, 4.833, 18.774], [7.382, 3.094, 18.796], [2.925, 2.989, 20.479], [8.196, 1.316, 20.464], [4.704, 8.512, 20.48], [1.149, 6.564, 20.484], [6.648, 4.92, 20.499], [5.581, 2.068, 20.527], [2.197, 0.37, 20.529], [7.38, 7.453, 20.534], [3.779, 5.835, 20.53], [0.174, 4.057, 20.534], [4.725, 3.956, 22.209], [1.134, 2.148, 22.193], [6.526, 0.362, 22.27], [2.907, 7.56, 22.341], [8.307, 5.746, 22.407], [3.824, 1.244, 22.414], [0.224, 8.468, 22.155], [5.604, 6.668, 22.312], [2.018, 4.85, 22.279], [7.438, 3.045, 22.252], [2.859, 3.151, 24.08], [8.35, 1.214, 24.083], [4.833, 8.374, 24.086], [1.172, 6.748, 24.088], [6.381, 4.779, 24.065], [5.687, 2.236, 24.03], [1.853, 0.337, 24.037], [7.443, 7.681, 24.032], [3.838, 5.682, 24.034], [0.288, 3.829, 24.038], [4.695, 3.948, 25.832], [1.107, 2.145, 25.874], [6.552, 0.39, 25.807], [2.943, 7.557, 25.738], [8.298, 5.724, 25.666], [3.806, 1.262, 25.664], [0.197, 8.48, 25.878], [5.658, 6.626, 25.751], [2.016, 4.875, 25.811], [7.422, 3.042, 25.812]]}}], "notes_on_the_results": {"notes": ["in cell 1 the two interfaces together are rich in the semiconductor's anions, as the search could choose among a face's endings and add atoms; a real contact with fewer to draw on could have another barrier", "the chemical potentials given are in the middle of the range that the two crystals allow; the search could add or remove atoms at those, as if from a reservoir, and the interface energy includes what that gained; had the two crystals been their only source, with pure elements left over, the same cells would give about 1.5 J/m², or less if those elements reacted in turn"]}, "run_times": ["structure search with the learned potential PET-MAD, 3 runs (156 to 193 atoms): 831 to 1,139 s each on 16 vCPUs (AMD EPYC, Intel Xeon).", "r²SCAN relaxation in our DFT code (156 atoms): 804 s on 16 vCPUs (Intel Xeon).", "r²SCAN single point in our DFT code (156 atoms): 803 s on 60 vCPUs (AMD EPYC)."]}